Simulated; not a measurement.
{"formula": "ScZr", "space_group": "Pnma", "property": "relaxed structure and formation energy", "method": {"name": "r²SCAN", "program": "dft", "known_error": "On alloys and other crystals with few anions or none in our tests, it missed measured formation enthalpies by 0.05 eV per atom and volumes by 1.5% on average. Its competing phases and elements may have used any of our builds. Put on one zero, their energies agreed within 0.13 meV per atom in nine of ten, but about one magnetic run in fifty ended in another state."}, "notes": ["A learned potential took the relaxation's first steps, and DFT finished it. No distortion of lower symmetry was looked for, except any that an order of spins or orbitals brings, so the crystal may be unstable against one.", "The hull is built from a list of measured and predicted phases of these elements, in the same method. Most of those were relaxed by a learned potential and then loosely by DFT, which in a few left the potential's cell as it was.", "In our tests the cohesive energies of 22 transition metals missed by 0.4 eV per atom on average, and a compound carries its elements' errors in proportion.", "The states at the Fermi level are averaged over about 0.1 eV.", "The formation energy is relative to hcp Sc (ferromagnetic in r²SCAN, unlike the real metal; the moments lower that metal by about 40 meV per Sc atom) and ω-Zr (lower in r²SCAN than its usual form)."], "structure": {"cell": {"a": 5.688, "b": 5.126, "c": 6.546}, "sites": [["Sc", "4c", 0.0833, 0.25, 0.124], ["Zr", "4c", 0.0831, 0.25, 0.6264]], "relaxed_in": "r²SCAN", "before_relaxation": {"source": "a calculated one from the Open Quantum Materials Database", "space_group": "Pnma", "cell": {"a": 5.61, "b": 5.126, "c": 6.47}, "sites": [["Sc", "4c", 0.0837, 0.25, 0.1239], ["Zr", "4c", 0.0818, 0.25, 0.6266]]}}, "values": {"formation_energy_eV_per_atom": 0.005, "energy_above_hull_meV_per_atom": 16, "cohesive_energy_eV_per_atom": 4.85, "band_gap_eV": 0.0, "states_at_fermi_level_per_eV_per_atom": 1.06, "unenhanced_sommerfeld_coefficient_mJ_per_K2_per_mol_of_atoms": 2.51, "density_g_per_cm3": 4.74, "volume_Å3_per_atom": 23.86, "magnetic_order": "none", "dimensions_of_bonding": 3, "is_polar": false, "nearest_neighbours_Å": {"Sc–Sc": 3.18, "Sc–Zr": 3.18}, "neighbours": {"Sc": "4 Sc (2 at 3.18 and 2 at 3.29 Å) and 8 Zr at 3.18 to 3.29 Å [anticuboctahedron]", "Zr": "8 Sc at 3.18 to 3.29 Å and 4 Zr (2 at 3.19 and 2 at 3.27 Å) [anticuboctahedron]"}, "lowest_mixture_of_other_formulas": [{"formula": "ScZr8", "space_group": "P6/mmm", "share_of_atoms": 0.562, "formation_energy_eV_per_atom": -0.02, "structure_is_by_analogy": true}, {"formula": "Sc", "share_of_atoms": 0.438}], "energy_above_that_mixture_meV_per_atom": 16}, "notes_on_the_results": {"notes": ["Another structure of this formula, one from OQMD in space group C2/m, lies 2 meV per atom below the crystal, which counts as a tie, and has nearly the same volume.", "No lower state came from starting with parallel or opposed spins."]}, "run_times": {"relaxation_and_ground_state": ["The learned potential PET-MAD, first guess at the structure, which DFT may not use (8 atoms): 10 s on 4 vCPUs (AMD EPYC).", "r²SCAN single point, 14 runs (8 atoms): from 10 s (160 k-points, light settings) to 39 s (160 k-points, spin-polarised, light settings) on 4 vCPUs (AMD EPYC), summing to 5.5 min.", "r²SCAN single point, 2 runs (16 atoms, spin-polarised, light settings): 18 s (80 k-points) and 24 s (90 k-points) on 16 vCPUs (AMD EPYC).", "r²SCAN relaxation (8 atoms, 200 k-points, 6 steps): 11 s on 16 vCPUs (AMD EPYC).", "r²SCAN single point with band energies (8 atoms, 240 k-points, bands at 210 k-points): 9 s on 16 vCPUs (AMD EPYC).", "Together these used 39 vCPU-minutes."]}}